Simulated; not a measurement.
{"formula": "BaCuP", "space_group": "P6_3/mmc", "property": "plasma frequency and Fermi velocity", "method": {"name": "r²SCAN", "program": "The DFT code and BoltzTraP2 26.3.1", "known_error": "In our tests on 28 metals, its plasma frequencies missed the measured ones by 13% in the median and were mostly too high, most of all in the magnets Fe and FeSn, at 1.7 and 2.6 times the measured."}, "notes": ["BoltzTraP2 interpolated the bands from 2904 irreducible k-points. The sums over the Fermi surface are at 300 K, without spin–orbit coupling. The plasma frequency is Drude's, unscreened. All electrons are taken to have one mean free path λ, which isn't calculated. Correlations that make electrons heavier are left out.", "The remaining notes are on the crystal's structure and ground state.", "A crystal with this formula and space group has been made, but this one began from another, predicted structure, and needn't have the same arrangement of atoms."], "caution": "Some of these results are doubtful; see the notes after them.", "structure": {"cell": {"a": 4.182, "c": 18.443}, "sites": [["Ba", "2a", 0, 0, 0], ["Ba", "2b", 0, 0, 0.25], ["Cu", "4f", "1/3", "2/3", 0.1248], ["P", "4f", "1/3", "2/3", 0.6249]], "relaxed_in": "r²SCAN", "starting_structure": "a calculated one from the Open Quantum Materials Database"}, "values": {"plasma_frequency_eV": 0.67, "rms_fermi_velocity_1e5_m_per_s": 2.33, "resistivity_times_mean_free_path_1e-16_ohm_m2": 292, "lowest_plasma_frequency_eV": 0.39, "highest_plasma_frequency_eV": 0.78, "resistivity_times_mean_free_path_along_best_axis_1e-16_ohm_m2": 236, "resistivity_times_mean_free_path_along_worst_axis_1e-16_ohm_m2": 558}, "ground_state": {"method": "r²SCAN", "program": "dft", "energy_above_hull_meV_per_atom": 0, "magnetic_order": "none"}, "notes_on_the_results": {"notes": ["The plasma frequency is 0.78 eV in the ab plane and 0.39 along c, with a root mean square of 0.67. On their own k-mesh, these sums have 0.075 states per eV and atom at the Fermi level.", "The resistivity times λ is 236 × 10⁻¹⁶ Ω m² in the ab plane and 558 along c, with a harmonic mean of 292.", "In this method it has few carriers, whose number rests on a slight overlap of the bands, so these figures are only rough.", "The remaining notes are on the crystal's structure and ground state.", "The ground state's bands, in r²SCAN, touch or overlap only slightly, and that functional can close a real gap."]}, "run_times": {"this_property": ["r²SCAN single point with band energies (12 atoms, 300 k-points, bands at 32 k-points): 20 s on 4 vCPUs (AMD EPYC).", "r²SCAN single point with band energies, 12 runs (12 atoms, 300 k-points): from 14 s (bands at 90 k-points) to 40 s (bands at 1,104 k-points) on 16 vCPUs (AMD EPYC), summing to 4.7 min.", "BoltzTraP2, band interpolation and Boltzmann transport, 6 runs (12 atoms, 12 bands): from 3 s (32 irreducible k-points) to 1.7 min (2,904 irreducible k-points) on 4 vCPUs (AMD EPYC), summing to 2.2 min.", "Together these used 85 vCPU-minutes."]}}